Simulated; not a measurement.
{"formula": "Al6C3N2", "space_group": "R-3m", "property": "Raman spectrum", "method": {"name": "harmonic modes at Γ, from force constants by perturbation theory in r²SCAN", "program": "The DFT code, with our own scripts for the modes and their symmetries", "known_error": "In our tests on 8 metals, half of 23 measured Raman lines were met within 2.1%, but three were 13 to 15% off."}, "notes": ["Only a few kinds of bond are examined in naming a mode's motion, so it may also stretch others.", "The lines' areas aren't calculated.", "The k-points can move a metal's low modes far: in our tests a denser mesh raised one by half in one metal, and made a large imaginary one real in another."], "caution": "Some of these results are doubtful; see the notes after them.", "values": {"lines_allowed_by_symmetry": 10, "strongest_line_cm-1": null, "strongest_line_percent_of_area": null, "strongest_line_efficiency_1e-9_per_cm_per_sr": null, "total_efficiency_1e-9_per_cm_per_sr": null, "lines": [{"frequency_cm-1": 150, "symmetry": "Eg", "kinetic_energy_and_motion": "Al 69%, N 30%"}, {"frequency_cm-1": 269, "symmetry": "A1g", "kinetic_energy_and_motion": "Al 78%"}, {"frequency_cm-1": 286, "symmetry": "Eg", "kinetic_energy_and_motion": "Al 77%, C 23%"}, {"frequency_cm-1": 293, "symmetry": "Eg", "kinetic_energy_and_motion": "Al 94%"}, {"frequency_cm-1": 395, "symmetry": "A1g", "kinetic_energy_and_motion": "Al 94%"}, {"frequency_cm-1": 458, "symmetry": "Eg", "kinetic_energy_and_motion": "N 69%, Al 31%; stretches Al–N"}, {"frequency_cm-1": 553, "symmetry": "A1g", "kinetic_energy_and_motion": "Al 78%"}, {"frequency_cm-1": 791, "symmetry": "Eg", "kinetic_energy_and_motion": "C 71%, Al 29%; stretches Al–C"}, {"frequency_cm-1": 827, "symmetry": "A1g", "kinetic_energy_and_motion": "N 61%, Al 31%; stretches Al–N"}, {"frequency_cm-1": 858, "symmetry": "A1g", "kinetic_energy_and_motion": "C 75%, Al 19%; stretches Al–C"}], "optical_modes_by_where_symmetry_allows_them": {"Raman": "5A1g + 5Eg", "infrared": "5A2u + 5Eu"}}, "structure": {"cell": {"a": 3.257, "c": 40.257}, "sites": [["Al", "6c", 0, 0, 0.0873], ["Al", "6c", 0, 0, 0.1893], ["Al", "6c", 0, 0, 0.3087], ["C", "3a", 0, 0, 0], ["C", "6c", 0, 0, 0.1349], ["N", "6c", 0, 0, 0.2636]], "relaxed_in": "r²SCAN", "starting_structure": "a measured one from the Crystallography Open Database"}, "ground_state": {"method": "r²SCAN", "program": "dft", "energy_above_hull_meV_per_atom": 101, "magnetic_order": "none"}, "notes_on_the_results": {"notes": ["In r²SCAN the crystal has no gap, so any laser would be in resonance.", "A separate calculation of its harmonic spectrum, by frozen waves, found no imaginary mode at its own wavevectors.", "The remaining notes are on the crystal's structure and ground state.", "The ground state's bands, in r²SCAN, touch or overlap only slightly, and that functional can close a real gap."]}, "run_times": {"this_property": ["r²SCAN DFPT Γ-point phonons with their ground state (11 atoms, 675 k-points): 6.5 min on 16 vCPUs (AMD EPYC)."]}}